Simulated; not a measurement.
{"formula": "SrRh2Sb2", "space_group": "P4/nmm", "property": "a calculation that gave no result", "of": {"calculation": "magnetocrystalline anisotropy", "settings": {"functional": "r2SCAN", "self-consistent": false}}, "method": {"name": "magnetocrystalline anisotropy, for the crystal as relaxed in r²SCAN", "program": "dft"}, "caution": "The crystal's structure or ground state is in some doubt; see the notes after the results.", "structure": {"origin_choice": 2, "cell": {"a": 4.579, "c": 10.55}, "sites": [["Sr", "2c", 0.25, 0.25, 0.2489], ["Rh", "2a", 0.75, 0.25, 0], ["Rh", "2c", 0.25, 0.25, 0.6225], ["Sb", "2b", 0.75, 0.25, 0.5], ["Sb", "2c", 0.25, 0.25, 0.8724]], "relaxed_in": "r²SCAN", "starting_structure": "a calculated one, made by putting other elements into a structure from the Materials Project or the Crystallography Open Database and relaxing it with the learned potential PET-OMat"}, "ground_state": {"method": "r²SCAN", "program": "dft", "energy_above_hull_meV_per_atom": 0, "magnetic_order": "antiferromagnetic", "kind_of_order_is_decided_in_this_method": false}, "notes_on_the_results": {"notes": ["The anisotropy is not settled, since the spins' response to spin–orbit coupling could not be solved.", "The remaining notes are on the crystal's structure and ground state.", "The magnetic order is undecided, since the lowest states are too close to rank with confidence. DFT often gives a metal weak moments that the real one lacks, so this one's may not be real.", "The ground state leaves out spin–orbit coupling, which is strong on Rh, and can change or remove the moments, and with them the order and any gap."]}, "run_times": {"this_calculation": ["r²SCAN single point with force-theorem magnetic anisotropy, stopped by an error (20 atoms, 98 k-points, spin-polarised): 99 s on 16 vCPUs (AMD EPYC)."]}}